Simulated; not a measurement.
{"formula": "Ag3PO4", "space_group": "P-43n", "property": "band gap under pressure", "method": {"name": "r²SCAN, from cells of slightly less and more volume with the shape and atoms relaxed, at 0 K", "program": "dft", "known_error": "In our tests of r²SCAN on nine mostly stiff crystals without moments, the gap's dE/d ln V was on average 1.0 eV from the measured one and its dE/dP 7 meV per GPa, though a soft crystal's error per GPa can be many times that."}, "notes": ["The remaining notes are on the crystal's structure and ground state.", "A real form can lie above another if it is made at high pressure or temperature. DFT can also misrank two forms, as r²SCAN puts rutile above anatase, and hcp Co above bcc.", "r²SCAN puts Cu's and Ag's filled d levels too high, so such a compound's gap is typically 0.8 to 1.5 eV too narrow, and can close."], "caution": "Some of these results are doubtful; see the notes after them.", "structure": {"cell": {"a": 6.019}, "sites": [["Ag", "6c", 0.25, 0.5, 0], ["P", "2a", 0, 0, 0], ["O", "8e", 0.1488, 0.1488, 0.1488]], "relaxed_in": "r²SCAN", "starting_structure": "a measured one from the Crystallography Open Database"}, "values": {"gap_slope_with_pressure_meV_per_GPa": 4.8, "gap_slope_with_log_volume_eV": -0.45, "least_direct_gap_slope_with_log_volume_eV": -0.45, "hydrostatic_bulk_modulus_GPa": 93.1}, "ground_state": {"method": "r²SCAN", "program": "dft", "energy_above_hull_meV_per_atom": 12, "band_gap_eV": 0.59, "magnetic_order": "none"}, "notes_on_the_results": {"notes": ["With 2% less and more volume (steps of 0.02 in ln V), and the shape and atoms relaxed, the pressure changes by +1.97 and −1.76 GPa, which is a bulk modulus of 93.1 GPa.", "The r²SCAN gap changes by +9 meV when squeezed and by −9 meV when stretched, so dE/d ln V is −0.45 eV and dE/dP is 4.8 meV per GPa.", "The least direct gap changes by +9 meV when squeezed and by −9 meV when stretched, so its dE/d ln V is −0.45 eV and its dE/dP is 4.9 meV per GPa.", "Its elastic constants didn't settle whether the structure is mechanically stable, and these results are for it with its symmetry kept.", "A slope of under 1 eV in the volume is within the method's error, so even its sign is unsure.", "The remaining notes are on the crystal's structure and ground state.", "The crystal lies 12 meV per atom above another structure of this formula, one built by analogy with a form of Ag₃VO₄, in space group C2/c."]}, "run_times": {"this_property": ["r²SCAN relaxation in a fixed cell, 3 runs (16 atoms, 256 k-points): from 10 s to 20 s (both of those: 3 steps) on 16 vCPUs, summing to 45 s.", "r²SCAN single point with band energies, 6 runs (16 atoms, bands at 26 k-points): from 30 s (108 k-points) to 34 s (5×5×5 k-mesh) on 4 vCPUs (Intel Xeon), summing to 3.2 min.", "Together these used 25 vCPU-minutes."]}}